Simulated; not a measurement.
{"series": "Dopants on 4.17% of the Hf sites of HfS₂ (6.2×10²⁰ cm⁻³)", "what_changes": "the dopant", "about": "These values are gathered from the members' own records, and the series may have further members that aren't given here. A pair of members is compared in the methods that have both. The methods disagree on it if two put it in opposite orders, each by more than any stated margin, and it's otherwise too close to tell if one is within that margin. Signs are counted likewise. A percentage is null where the mean size is within the margin. Agreement between methods doesn't show that they're right.", "quantities": [{"quantity": "free electrons for each dopant, with holes negative", "methods_and_checks": ["Plane-wave PAW calculations in VASP 6.6.1 (our patched build) of ordered supercells with the undoped lattice, on r²SCAN's structures (with rVV10 in a layered host), with no spin–orbit coupling. Our own script unfolds their bands onto the host's."], "agreement": {"margin": 0.15, "all methods": {"on_each_pair's_order": {"agree": 0, "disagree": 0, "too_close_to_tell": 6}}, "LAK against TASK": {"on_each_pair's_order": {"agree": 0, "disagree": 0, "too_close_to_tell": 6}, "mean_difference": 0.0, "mean_absolute_difference_as_percent_of_the_mean_size": null}, "r²SCAN against TASK": {"on_each_pair's_order": {"agree": 0, "disagree": 0, "too_close_to_tell": 3}, "mean_difference": 0.0, "mean_absolute_difference_as_percent_of_the_mean_size": null}}}, {"quantity": "the gap between the cell's own filled and empty bands, at the undoped lattice, in eV", "methods_and_checks": ["Plane-wave PAW calculations in VASP 6.6.1 (our patched build) of ordered supercells with the undoped lattice, on r²SCAN's structures (with rVV10 in a layered host), with no spin–orbit coupling. Our own script unfolds their bands onto the host's. It's over the k-points that were run, and counts the dopant's own bands. It's negative where they overlap, and isn't given where the carriers are clearly free or a band is partly filled."], "agreement": {"margin": 0.01, "all methods": {"on_each_pair's_order": {"agree": 3, "disagree": 0}}, "LAK against TASK": {"on_each_pair's_order": {"agree": 3, "disagree": 0}, "mean_difference": -0.0737, "mean_absolute_difference_as_percent_of_the_mean_size": 16.5}, "r²SCAN against TASK": {"on_each_pair's_order": {"agree": 1, "disagree": 0}, "mean_difference": -0.344, "mean_absolute_difference_as_percent_of_the_mean_size": 31.4}}}, {"quantity": "the change in the gap between the host's band edges, at the undoped lattice, in eV", "methods_and_checks": ["Plane-wave PAW calculations in VASP 6.6.1 (our patched build) of ordered supercells with the undoped lattice, on r²SCAN's structures (with rVV10 in a layered host), with no spin–orbit coupling. Our own script unfolds their bands onto the host's. None of these functionals has the carriers' dynamical screening, which narrows a real doped crystal's gap, and only the hybrid has part of their exchange. The gap's narrowing by carriers missed our check: for Si in β-Ga₂O₃ and Zn in GaAs, HSE06 gave only about 12% of that inferred from measurements, and the meta-GGAs about 5%. For 11 isovalent dopants in tetrahedral hosts and In₂O₃, HSE06's change of gap, with the lattice free, always had the measured sign, and a median error of 0.02 eV, or 18% (15 to 34% in the meta-GGAs). It missed our check on the differences between one host's dopants. The array's shape matters. For 147 dopants in two shapes of cell, scaled to one concentration, r²SCAN's change of gap differed by a median of 0.012 eV (28% of it), and for one in ten by over 0.04 eV, or more than its own size. The edges are the host's own, at a point 0.17 Å⁻¹ from Γ and at L, and each is the mean of any states that the dopant splits, at one k-point of the cell. Its own states, a split-off one or another valley may lie further into the gap."], "agreement": {"margin": 0.01, "all methods": {"on_each_pair's_order": {"agree": 0, "disagree": 0, "too_close_to_tell": 1}}, "TASK against r²SCAN": {"on_each_pair's_order": {"agree": 1, "disagree": 0}, "mean_difference": 0.0, "mean_absolute_difference_as_percent_of_the_mean_size": 28.6}, "LAK against r²SCAN": {"on_each_pair's_order": {"agree": 0, "disagree": 0, "too_close_to_tell": 1}, "mean_difference": 0.015, "mean_absolute_difference_as_percent_of_the_mean_size": 73.0}}}, {"quantity": "the change in the gap once the lattice is free, in eV", "methods_and_checks": ["Plane-wave PAW calculations in VASP 6.6.1 (our patched build) of ordered supercells with the undoped lattice, on r²SCAN's structures (with rVV10 in a layered host), with no spin–orbit coupling. Our own script unfolds their bands onto the host's. None of these functionals has the carriers' dynamical screening, which narrows a real doped crystal's gap, and only the hybrid has part of their exchange. The gap's narrowing by carriers missed our check: for Si in β-Ga₂O₃ and Zn in GaAs, HSE06 gave only about 12% of that inferred from measurements, and the meta-GGAs about 5%. For 11 isovalent dopants in tetrahedral hosts and In₂O₃, HSE06's change of gap, with the lattice free, always had the measured sign, and a median error of 0.02 eV, or 18% (15 to 34% in the meta-GGAs). It missed our check on the differences between one host's dopants. The array's shape matters. For 147 dopants in two shapes of cell, scaled to one concentration, r²SCAN's change of gap differed by a median of 0.012 eV (28% of it), and for one in ten by over 0.04 eV, or more than its own size. The edges are the host's own, at a point 0.17 Å⁻¹ from Γ and at L, and each is the mean of any states that the dopant splits, at one k-point of the cell. Its own states, a split-off one or another valley may lie further into the gap. To that is added the undoped host's change of gap, in r²SCAN+rVV10, under the strain that would free the doped cell."], "agreement": {"margin": 0.01, "all methods": {"on_each_pair's_order": {"agree": 0, "disagree": 1}}, "TASK against r²SCAN": {"on_each_pair's_order": {"agree": 1, "disagree": 0}, "mean_difference": 0.0, "mean_absolute_difference_as_percent_of_the_mean_size": 16.2}, "LAK against r²SCAN": {"on_each_pair's_order": {"agree": 0, "disagree": 1}, "mean_difference": 0.0145, "mean_absolute_difference_as_percent_of_the_mean_size": 42.3}}}, {"quantity": "the lattice's mean linear strain over the dopants' density, in Å³", "methods_and_checks": [{"for": ["V", "Nb", "Re"], "about": "r²SCAN+rVV10 in VASP 6.6.1 (our patched build): the stress of an ordered supercell, relaxed at the undoped lattice, over the host's stiffness. Against measured lattices, for 17 dopants in Si, Ge, diamond, GaAs, GaSb and two oxides, the median error in the strain over the dopants' density was 0.25 Å³, or 9%, with every sign right, which passed our check. In those oxides, Nb's in SrTiO₃ was 1% too large, and Sn's in In₂O₃ 37% too small. It has no layered host."}, {"for": ["Ta"], "about": "r²SCAN+rVV10 in VASP 6.6.1 (our patched build): the stress of an ordered supercell, relaxed at the undoped lattice, over the host's stiffness. Against measured lattices, for 17 dopants in Si, Ge, diamond, GaAs, GaSb and two oxides, the median error in the strain over the dopants' density was 0.25 Å³, or 9%, with every sign right, which passed our check. In those oxides, Nb's in SrTiO₃ was 1% too large, and Sn's in In₂O₃ 37% too small. It has no layered host. "}]}, {"quantity": "the strain across c over the dopants' density, in Å³", "methods_and_checks": [{"for": ["V", "Nb", "Re"], "about": "r²SCAN+rVV10 in VASP 6.6.1 (our patched build): the stress of an ordered supercell, relaxed at the undoped lattice, over the host's stiffness. Against measured lattices, for 17 dopants in Si, Ge, diamond, GaAs, GaSb and two oxides, the median error in the strain over the dopants' density was 0.25 Å³, or 9%, with every sign right, which passed our check. In those oxides, Nb's in SrTiO₃ was 1% too large, and Sn's in In₂O₃ 37% too small. It has no layered host."}, {"for": ["Ta"], "about": "r²SCAN+rVV10 in VASP 6.6.1 (our patched build): the stress of an ordered supercell, relaxed at the undoped lattice, over the host's stiffness. Against measured lattices, for 17 dopants in Si, Ge, diamond, GaAs, GaSb and two oxides, the median error in the strain over the dopants' density was 0.25 Å³, or 9%, with every sign right, which passed our check. In those oxides, Nb's in SrTiO₃ was 1% too large, and Sn's in In₂O₃ 37% too small. It has no layered host. "}]}, {"quantity": "the strain along c over the dopants' density, in Å³"}]}